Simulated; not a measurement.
{"formula": "Ba4InO", "space_group": "Cmcm", "property": "magnetic moments under pressure", "method": {"name": "r²SCAN+rVV10, from cells of slightly less and more volume with the shape and atoms relaxed, at 0 K", "program": "dft", "known_error": "In our tests of r²SCAN on three strongly magnetic metals, the net moment's fall with pressure was within 12% of the measured one in two of them, but three times too small in YFe₂, and in 29 crystals whose d ln m/d ln V was 1 or more, another meta-GGA found no magnetic order in half, and typically differed by a factor of two in the rest."}, "notes": ["Its molecules, chains or layers are only weakly bound to one another, so the modulus, and any slope per GPa, is rough.", "The remaining notes are on the crystal's structure and ground state.", "r²SCAN+rVV10 can give a metal moments that are too large, or that the real one lacks, and can choose the wrong order."], "caution": "Some of these results are doubtful; see the notes after them.", "values": {"log_moment_slope_with_log_volume": -0.22, "hydrostatic_bulk_modulus_GPa": 19.8}, "structure": {"cell": {"a": 5.581, "b": 20.223, "c": 7.759}, "sites": [["Ba", "4a", 0, 0, 0], ["Ba", "4c", 0, 0.4165, 0.25], ["Ba", "8f", 0, 0.1831, 0.0014], ["In", "4c", 0, 0.605, 0.25], ["O", "4c", 0, 0.9062, 0.25]], "relaxed_in": "r²SCAN+rVV10", "starting_structure": "a calculated one from the Alexandria database"}, "ground_state": {"method": "r²SCAN+rVV10", "program": "dft", "energy_above_hull_meV_per_atom": 27, "magnetic_order": "ferromagnetic", "kind_of_order_is_decided_in_this_method": false}, "notes_on_the_results": {"notes": ["With 2% less and more volume (steps of 0.02 in ln V), and the shape and atoms relaxed, in the same magnetic order, the pressure changes by +0.42 and −0.37 GPa, which is a bulk modulus of 19.8 GPa. Each 1% of volume changes a by 0.06%, b by 0.67% and c by 0.27%.", "The integral of the spin density's size, which is 0.21 μB per atom, changes by +0.37% when squeezed and by −0.53% when stretched, so d ln m/d ln V is −0.22. The net moment doesn't change.", "In this method a strain lowers the structure's energy, so it is mechanically unstable, and these results are for it with its symmetry kept.", "The remaining notes are on the crystal's structure and ground state.", "The magnetic order is undecided, since no order with opposed spins was tried."]}, "run_times": {"this_property": ["r²SCAN+rVV10 relaxation in a fixed cell, 8 runs (12 atoms, 216 k-points, spin-polarised): from 44 s (2 steps) to 1.7 min (4 steps) on 16 vCPUs (AMD EPYC), summing to 8.8 min."]}}